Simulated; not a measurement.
{"formula": "VRh2Pt", "space_group": "P4/mmm", "property": "optical response and colour of a metal", "method": {"name": "r²SCAN", "program": "dft", "known_error": "In our tests on 21 metals, its reflectance near 633 nm missed the measured one by 4 percentage points in the median, but by 19 to 28 in copper, TiN and AuAl₂, and in an earlier test by 38 in VN."}, "notes": ["The spectrum is that of independent particles, without local fields or spin–orbit coupling. The free electrons' damping isn't calculated, but taken as 0.1 eV. The transitions between bands are smeared by 0.1 eV, and their lifetimes, which would smooth peaks and dips, are left out.", "A reflectance is a flat surface's at normal incidence, and the colour is that of its mirror reflection in daylight. They and ε are means over polarisations. The film is free-standing and has that mean ε, and the sunlight is AM1.5G. The sphere is far smaller than the wavelength, and a value for a range is a mean over photon energy.", "These are the figures of the magnetic order that is given, and can change much with that order. The plasma energy and colour can be far off if the moments are false.", "The lowest plasmon is taken as the first energy at which ε₁ rises through zero with an ε₂ under 2, or under 5 if that zero is sharp. The strongest peak of energy loss can lie far higher. Over 8 eV ε₁ often grazes zero, so the plasmon can be many eV wide, and another zero could have counted. Its energy hasn't been tested against measurement.", "The remaining notes are on the crystal's structure and ground state.", "r²SCAN can give a metal moments that are too large, or that the real one lacks, and can choose the wrong order."], "values": {"unscreened_plasma_energy_of_free_electrons_eV": 5.09, "least_unscreened_plasma_energy_over_polarisations_eV": 4.99, "polarisation_of_plasmon_and_onset": "none, as they are those of the mean ε", "lowest_plasmon_eV": 22.4, "interband_onset_eV": null, "reflectance_percent": {"450 nm": 71, "550 nm": 71, "633 nm": 71, "650 nm": 71}, "permittivity_at_633_nm": {"ε1": -12, "ε2": 48}, "interband_ε2": {"0.5 eV": 80, "0.75 eV": 69, "1 eV": 69, "1.25 eV": 59, "1.5 eV": 61, "2 eV": 46, "3 eV": 23, "5 eV": 5.8}, "plasmonic_quality_−ε1/ε2_at_633_nm": 0.25, "colour_CIELAB": {"L*": 87, "a*": -1, "b*": 0, "C*": 1}, "sunlight_absorbed_by_an_opaque_piece_percent": 29, "daylight_through_a_10_nm_film_percent": 8, "width_of_hyperbolic_range_eV": 0.0, "absorption_of_a_small_sphere_in_water_um2_per_um3": {"400 to 700 nm": 6.9, "700 to 1350 nm": 2.3}, "mean_interband_ε2_from_800_to_2500_nm": 66}, "structure": {"cell": {"a": 3.834, "c": 3.771}, "sites": [["V", "1a", 0, 0, 0], ["Rh", "2e", 0, 0.5, 0.5], ["Pt", "1c", 0.5, 0.5, 0]], "relaxed_in": "r²SCAN", "starting_structure": "a calculated one from the Alexandria database"}, "ground_state": {"method": "r²SCAN", "program": "dft", "energy_above_hull_meV_per_atom": 0, "magnetic_order": "antiferromagnetic"}, "notes_on_the_results": {"notes": ["The free electrons' plasma energy is 5.09 eV (5.0 across c and 5.3 along c). The mean ε₁ first rises through zero at 0.82 eV, but with an ε₂ of 74 that is too damped to count as a plasmon. The lowest zero that is sharp, or has little loss, is the plasmon at 22.40 eV.", "The mean ε₂ of the transitions between bands is already over 1 at 0.3 eV, the lowest energy that is looked at, so no onset is given. A clear window, in which it stays under 1 just above the plasmon, is looked for only where the plasmon lies under 5 eV.", "The absorption of a small sphere of it in water has no strong, clear peak between 0.5 and 5 eV, but rises to 72 μm² per μm³ by 5 eV. The sphere's plasmon needs ε₁ near −3.5 and a small ε₂.", "From 1.47 eV to 1.74 eV, ε₁ is negative for one polarisation and positive for another, and that is the widest of several such stretches. But to count as hyperbolic it has to be larger in size than ε₂ in both, and no such range is 0.05 eV wide. Within that stretch it comes nearest at 1.60 eV, where ε is −8.1 + 61i across c and 8.0 + 59i along c."]}, "run_times": {"this_property": ["r²SCAN single point with independent-particle optics (8 atoms, 2,025 k-points, 143 bands, k·p interpolation between the k-points, spin-polarised): 2.6 min on 16 vCPUs (AMD EPYC)."]}}